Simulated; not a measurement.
{"fragment": "CH3C(CH2)O", "formula": "C3H5O", "face": "Ru(10-15)", "about": "Part of a network of reactions for the thermal atomic layer deposition of Ru on itself. The slab was cut from the crystal at rev-vdW-DF2's lattice (a = 2.711, c = 4.276 Å), and is 7.2 Å thick, with its lowest 50% of atoms held. It has narrow (0001) terraces, between steps of both close-packed sorts. In rev-vdW-DF2's tests of this slab with Cl, CO and an adatom, a finer k-mesh than the energies' moved an energy of adsorption by up to 0.01 eV (0.6%), a wider cell (where the site was the same) by 0.01 eV (0.6%), and more held layers by 0.13 eV (7.0%), where the percentages are of those energies' mean size.", "method": "Plane-wave PAW DFT. rev-vdW-DF2 made the structures and vibrations, from starts that learned potentials proposed, and r²SCAN+rVV10, optB88-vdW and RPBE are single points on those structures. optB88-vdW is close kin to rev-vdW-DF2, so their agreement shows little, and RPBE has no dispersion, so it binds large fragments too weakly. A star marks what is adsorbed. Each fragment is alone in its cell on a clean face, where a film that grows is crowded and rough. Energies are electronic, with no zero-point energy unless they say so. The slab is Ru80, with its lowest 40 atoms held, in a cell of 1.35 nm² by 25 Å, with a dipole correction. Its k-mesh is 2×2 shifted for structures and 3×3 for energies, which are extrapolated from a Gaussian smearing of 0.2 eV. Each energy had a search for lower electronic states. rev-vdW-DF2's also tested for a magnet, and the other methods have spin only where it found one. Free molecules and solids were relaxed in rev-vdW-DF2 too, in cells and meshes of their own, and each method has one cutoff for them and the slab. Atoms count as bonded within 1.22 times the sum of their covalent radii plus 0.1 Å, and hollows of different stacking aren't told apart. Wavenumbers are with the slab held still, so by the reduced mass the stretch of a bond to one of its atoms is too low, by up to about half where that atom is much the lighter.", "search": "The learned potential PET-MAD relaxed 112 starts, which were made by docking it at random sites. It then tried 64 changes to the lowest. Another learned potential relaxed 144 more starts. DFT relaxed 5 of the proposed structures.", "known_errors": ["Against 9 binding energies of H, O and small molecules on Ru, Rh and Ir, derived from measurements, the mean absolute error was 0.33 eV (29% of the mean size) in rev-vdW-DF2, 0.49 (43%) in r²SCAN+rVV10, 0.33 (29%) in optB88-vdW and 0.29 (25%) in RPBE. In rev-vdW-DF2, all of them were too strong. RPBE's error is mostly that of NH₃ and two alkanes, which it binds too weakly or not at all. In rev-vdW-DF2, 7 differences between them of over 0.2 eV (0.61 on average) were 25% off, and 100% had the right sign. So rev-vdW-DF2 missed our pass mark (0.2 eV and 25%, with differences under 50% off and 85% right in sign). Trends between faces are barely tested. No measured case had a halogen, a precursor or a large ligand, or was on Mo or a compound.", "A random 75 early fragments were searched again, about three times as hard and from another seed. In rev-vdW-DF2 that found a state over 0.1 eV lower (3% of a mean formation energy) in 6 of them, by at most 0.8 eV. The larger ones among them had had about 50 to 65 starts on PET-MAD, where later ones have 112."], "formation_energy_eV": {"reaction": "3 CH4(g) + H2O(g) → CH3C(CH2)O* + 4.5 H2(g)", "rev-vdW-DF2": 1.26, "r²SCAN+rVV10": 1.4, "optB88-vdW": 1.18, "RPBE": 2.55, "range": "1.37 eV, 86% of their mean size (0.22 eV without RPBE)", "signs": "agree"}, "in_rev-vdW-DF2": {"bonded": "C to 1 Ru (×2); O to 1 Ru", "bonds_to_the_slab_Å": {"C1–Ru(s)": [2.19], "C4–Ru(s)": [2.42], "O9–Ru(s)": [1.97]}, "own_bonds_Å": {"C1–H2": 1.09, "C1–H3": 1.09, "C1–C4": 1.42, "C4–C5": 1.5, "C5–H6": 1.1, "C5–H7": 1.1, "C5–H8": 1.1, "C4–O9": 1.34}, "bader_charge_e": -0.46, "bader_charges_e": {"C1": -0.16, "H2": 0.03, "H3": 0.05, "C4": 0.55, "C5": 0.02, "H6": 0.02, "H7": 0.03, "H8": 0.03, "O9": -1.02}, "work_function_eV": {"clean": 4.87, "with_it": 4.68}, "d_band_centre_of_the_bonded_atoms_when_clean_eV": -1.32, "largest_move_of_a_slab_atom_Å": 0.07, "wavenumbers_cm-1": "55 79 118 144 184 304 366 413 471 564 699 803 847 943 984 994 1242 1290 1341 1400 1410 1432 2913 2967 3011 3031 3099", "poses_and_their_eV_above_it_on_the_structures_mesh": [["C to 1 Ru (×2); O to 1 Ru", 0.0], ["C to 1 Ru (×2); O to 1 Ru", 0.04], ["C to 1 Ru (×2); O to 2 Ru", 0.28]], "structure_Å": "C1 0.00 0.00 2.06; H2 -0.38 0.91 2.54; H3 1.06 -0.22 2.23; C4 -0.90 -1.10 1.95; C5 -2.35 -0.98 2.30; H6 -2.71 0.06 2.25; H7 -2.97 -1.60 1.63; H8 -2.49 -1.36 3.33; O9 -0.45 -2.35 1.81; Ru(s) -0.35 0.06 -0.10; Ru(s) -0.02 -2.61 -0.09"}, "run_times": ["a search for a fragment's poses with the learned potential PET-MAD (89 atoms): 736 s on 16 vCPUs (Intel Xeon).", "relaxations with a learned potential, and not DFT (89 atoms): 35 s on one shared H100.", "rev-vdW-DF2 relaxation of a slab, 6 runs (80 to 89 atoms): 45 to 272 s each on 16 vCPUs (AMD EPYC, Intel Xeon).", "rev-vdW-DF2 single point on a slab, with a search for lower electronic states, 3 runs (80 to 89 atoms): 31 to 587 s each on 16 vCPUs (AMD EPYC, Intel Xeon).", "r²SCAN+rVV10 single point on a slab, with a search for lower electronic states, 2 runs (80 to 89 atoms): 170 to 775 s each on 16 vCPUs (AMD EPYC, Intel Xeon).", "optB88-vdW single point on a slab, with a search for lower electronic states, 2 runs (80 to 89 atoms): 45 to 83 s each on 16 vCPUs (AMD EPYC).", "RPBE single point on a slab, with a search for lower electronic states, 2 runs (80 to 89 atoms): 39 to 198 s each on 16 vCPUs (AMD EPYC).", "rev-vdW-DF2 force constants of an adsorbate by finite differences in the DFT code, 2 runs (89 atoms): 772 to 2,315 s each on 16 vCPUs (AMD EPYC, Intel Xeon)."]}